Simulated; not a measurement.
{"step": "WH(Cp)* → WH* + (Cp)*", "abbreviations": {"Cp": "cyclopentadienyl, C5H5"}, "face": "W(110)", "about": "Part of a network of reactions for the thermal atomic layer deposition of W on itself. The slab was cut from the crystal at rev-vdW-DF2's lattice (a = 3.172 Å), and is 6.7 Å thick, with its lowest 50% of atoms held. In rev-vdW-DF2's tests of this slab with Cl, CO and an adatom, a finer k-mesh than the energies' moved an energy of adsorption by up to 0.04 eV (2.1%), a wider cell (where the site was the same) by 0.010 eV (0.5%), and more held layers by 0.02 eV (0.8%), where the percentages are of those energies' mean size.", "method": "Plane-wave PAW DFT in our DFT code. rev-vdW-DF2 made the structures and vibrations, from starts that learned potentials proposed, and r²SCAN+rVV10, optB88-vdW and RPBE are single points on those structures. optB88-vdW is close kin to rev-vdW-DF2, so their agreement shows little, and RPBE has no dispersion, so it binds large fragments too weakly. A star marks what is adsorbed. Each fragment is alone in its cell on a clean face, where a film that grows is crowded and rough. Energies are electronic, with no zero-point energy unless they say so. The slab is W64, with its lowest 32 atoms held, in a cell of 1.14 nm² by 22.5 Å, with a dipole correction. Its k-mesh is 3×3 for structures and 3×3 for energies, which are extrapolated from a Gaussian smearing of 0.2 eV. Each energy had a search for lower electronic states. rev-vdW-DF2's also tested for a magnet, and the other methods have spin only where it found one. Wavenumbers are with the slab held still, so by the reduced mass the stretch of a bond to one of its atoms is too low, by up to about half where that atom is much the lighter. Reactants and products are each at their lowest found, and apart, from runs that aren't among those timed here. Atoms count as bonded within 1.22 times the sum of their covalent radii plus 0.1 Å, and hollows of different stacking aren't told apart.", "search": "The learned potential PET-MAD began 32 scans, and refined the lowest, which it also tried at 24 other places. Another learned potential climbed from 32 copies of the lowest tops. DFT tried 4 of the lowest paths, and a lower one may exist. Moves between sites and conformers are taken to be faster than the step. One calculator jumped between all these structures, which is the likely cause of any warning on its trajectory's energy.", "known_errors": ["Against 15 barriers of small molecules on Ru, Rh, Ir and NiAl, derived from measurements (three are those of functionals that match molecular beams, one of them RPBE), the mean absolute error was 0.41 eV (46% of the mean size) in rev-vdW-DF2, 0.50 (55%) in r²SCAN+rVV10, 0.35 (39%) in optB88-vdW and 0.16 (18%) in RPBE. On average rev-vdW-DF2 put the 7 from the gas 0.56 eV (77%) too low, the 5 splittings on the surface 0.29 eV (31%) too low and the 3 recombinations 0.28 eV (22%) too high. In rev-vdW-DF2, 29 differences between them of over 0.2 eV (0.87 on average) were 58% off, and 86% had the right sign. So rev-vdW-DF2 missed our pass mark (0.2 eV and 25%, with differences under 50% off and 85% right in sign). RPBE met it. Trends between faces are barely tested. No measured case had a halogen, a precursor or a large ligand, or was on Mo or a silicide.", "In all 26 whole reactions that were checked against tabulated enthalpies (of metal halides, carbonyls and RuO₄), all four methods put the way from the gaseous precursor to the film too far uphill, by a mean 1.6 to 1.9 eV a molecule (47% to 57% of the mean size). Their spread doesn't show this error, and how it's shared among the steps is unknown.", "A random 162 steps were searched again on PET-MAD alone, about three times as hard and from another seed. In rev-vdW-DF2 its top was over 0.1 eV lower (about 14% of a typical barrier) in 24, and that much higher in 11. Only 10 of the lower ones were converged saddles that lead to the products, and those were at most 0.5 eV lower.", "As a test of the program alone, VASP made r²SCAN+rVV10 single points on the same structures for 1099 steps of smaller fragments without spin. Its barriers differed from our DFT code's by a mean 0.004 eV (0.6% of their mean size), and by at most 0.03."], "outcome": "The top is a saddle that was converged on DFT's forces, with a negative curvature along its mode. DFT relaxations from its two sides gave the structures before and after it. Those could stop at 0.05 eV/Å, so either may be a shelf and no true minimum.", "top_above_the_reactants_eV": {"rev-vdW-DF2": 0.6, "r²SCAN+rVV10": 0.69, "optB88-vdW": 0.72, "RPBE": 1.13, "range": "0.53 eV, 68% of their mean size (0.12 eV without RPBE)"}, "reaction_energy_eV": {"rev-vdW-DF2": 0.42, "r²SCAN+rVV10": 0.42, "optB88-vdW": 0.57, "RPBE": 0.9, "range": "0.48 eV, 83% of their mean size (0.15 eV without RPBE)", "signs": "agree"}, "rates": {"about": "By transition-state theory, at kT/h over the highest in free energy of the top and the two sides, with no tunnelling, diffusion or count of equivalent paths. Where two fragments meet, a constant is per site, and is to be multiplied by both coverages. The adsorbate's atoms vibrate harmonically on a rigid slab, with imaginary modes and those under 50 cm⁻¹ raised to that, which understates the entropy of what is loosely bound.", "°C": [200, 300, 400], "forward": {"rev-vdW-DF2_zero_point_change_to_the_top_eV": -0.12, "rev-vdW-DF2_prefactor_over_the_top_at_300_°C_per_s": "8.9e+11", "log10_rate_constant_per_s": {"rev-vdW-DF2": [6.8, 7.7, 8.4], "r²SCAN+rVV10": [5.9, 7.0, 7.8], "optB88-vdW": [5.5, 6.7, 7.5], "RPBE": [1.2, 3.1, 4.4], "range": [5.6, 4.6, 4.0], "range_without_RPBE": [1.3, 1.0, 0.9]}}, "backward": {"rev-vdW-DF2_zero_point_change_to_the_top_eV": -0.02, "rev-vdW-DF2_prefactor_over_the_top_at_300_°C_per_s": "3.6e+12", "log10_rate_constant_per_s": {"rev-vdW-DF2": [10.8, 11.1, 11.4], "r²SCAN+rVV10": [9.9, 10.4, 10.7], "optB88-vdW": [11.1, 11.4, 11.6], "RPBE": [10.3, 10.7, 11.0], "range": [1.2, 1.0, 0.9], "range_without_RPBE": [1.2, 1.0, 0.9]}}}, "in_rev-vdW-DF2": {"apart": {"WH(Cp)*": "W to 4 W; H to 1 W", "WH*": "W to 4 W; H to 1 W", "(Cp)*": "C to 1 W; C to 2 W (×4)"}, "along_the_path": {"before": {"eV_against_the_top_on_the_structures_mesh": -0.53, "parting_W1–C2_Å": 2.47, "bonded": "W to 4 W; C to 1 W (×3); C to 2 W (×2); H to 1 W"}, "top": {"eV_against_the_top_on_the_structures_mesh": 0.0, "parting_W1–C2_Å": 3.48, "bonded": "W to 4 W; C to 1 W (×2); C to 2 W (×3); H to 1 W"}, "after": {"eV_against_the_top_on_the_structures_mesh": -0.09, "parting_W1–C2_Å": 3.8, "bonded": "W to 4 W; C to 2 W (×4); C to 1 W; H to 1 W"}}, "at_the_top": {"bonds_to_the_slab_Å": {"W1–W(s)": [2.46, 2.46, 2.67, 3.02], "C2–W(s)": [2.38], "C4–W(s)": [2.24], "C6–W(s)": [2.38, 2.47], "C8–W(s)": [2.32, 2.5], "C10–W(s)": [2.33, 2.56], "H12–W(s)": [1.86]}, "own_bonds_Å": {"C2–C4": 1.46, "C4–C6": 1.46, "C6–C8": 1.5, "C2–C10": 1.47, "C8–C10": 1.52, "W1–H12": 1.91}, "bader_charge_e": -1.44, "bader_charges_e": {"W1": 0.02, "C2": -0.19, "C4": -0.21, "C6": -0.29, "C8": -0.3, "C10": -0.27}, "work_function_eV": {"clean": 5.02, "with_it": 4.05}, "d_band_centre_of_the_bonded_atoms_when_clean_eV": 0.0, "largest_move_of_a_slab_atom_Å": 0.2, "wavenumbers_cm-1": "132i 52 106 146 151 174 258 283 334 416 481 552 650 687 709 743 806 845 879 898 919 937 992 1028 1066 1174 1207 1233 1286 1294 1385 2997 3027 3036 3055 3102", "structure_Å": "W1 0.00 0.00 1.88; C2 3.05 -1.62 2.32; H3 2.47 -0.98 2.99; C4 4.51 -1.47 2.31; H5 5.01 -0.68 2.87; C6 5.11 -2.78 2.09; H7 6.07 -3.00 2.56; C8 4.02 -3.81 2.03; H9 4.10 -4.70 2.66; C10 2.72 -3.04 2.11; H11 1.89 -3.48 2.66; H12 -1.53 1.13 2.01; W(s) -0.73 -1.46 0.04; W(s) -1.67 1.16 0.15; W(s) 2.01 -1.49 0.19; W(s) 1.12 1.16 0.01; W(s) 4.76 -1.39 0.09; W(s) 5.61 -4.01 0.12; W(s) 2.91 -4.03 0.01"}}, "run_times": ["a search for a fragment's poses with the learned potential PET-MAD (76 atoms): 429 s on 16 vCPUs (AMD EPYC).", "a search for a step's saddles with the learned potential PET-MAD (76 atoms): 1,508 s on 16 vCPUs (AMD EPYC).", "rev-vdW-DF2 search for a saddle and its ends in our DFT code, with the learned potential PET-MAD choosing the steps, 2 runs (76 atoms): 515 to 4,049 s each on 16 vCPUs (AMD EPYC, Intel Xeon).", "rev-vdW-DF2 relaxation of a slab in our DFT code (64 atoms): 78 s on 16 vCPUs (Intel Xeon).", "rev-vdW-DF2 single point on a slab in our DFT code, with a search for lower electronic states, 3 runs (64 to 76 atoms): 35 to 750 s each on 16 vCPUs (AMD EPYC, Intel Xeon).", "r²SCAN+rVV10 single point on a slab in our DFT code, with a search for lower electronic states, 2 runs (64 to 76 atoms): 161 to 196 s each on 16 vCPUs (AMD EPYC, Intel Xeon).", "optB88-vdW single point on a slab in our DFT code, with a search for lower electronic states, 2 runs (64 to 76 atoms): 56 to 75 s each on 16 vCPUs (AMD EPYC).", "RPBE single point on a slab in our DFT code, with a search for lower electronic states, 2 runs (64 to 76 atoms): 34 to 36 s each on 16 vCPUs (AMD EPYC).", "searches for saddles and their ends with a learned potential, and not DFT (76 atoms): 16 s on one shared H100.", "rev-vdW-DF2 force constants of an adsorbate by finite differences in our DFT code, 2 runs (76 atoms): 959 to 2,268 s each on 16 vCPUs (AMD EPYC, Intel Xeon)."]}